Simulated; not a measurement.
{"formula": "AuSn5Se4", "space_group": "I4/mmm", "property": "plasma frequency and Fermi velocity", "method": {"name": "r²SCAN+rVV10", "program": "The DFT code and BoltzTraP2 26.3.1", "known_error": "In our tests on 28 metals, its plasma frequencies missed the measured ones by 13% in the median and were mostly too high, most of all in the magnets Fe and FeSn, at 1.7 and 2.6 times the measured."}, "notes": ["BoltzTraP2 interpolated the bands from 218 irreducible k-points. The sums over the Fermi surface are at 300 K, without spin–orbit coupling. The plasma frequency is Drude's, unscreened. All electrons are taken to have one mean free path λ, which isn't calculated. Correlations that make electrons heavier are left out."], "structure": {"cell": {"a": 4.171, "c": 29.447}, "sites": [["Au", "2a", 0, 0, 0], ["Sn", "2b", 0, 0, 0.5], ["Sn", "4e", 0, 0, 0.0952], ["Sn", "4e", 0, 0, 0.2999], ["Se", "4e", 0, 0, 0.196], ["Se", "4e", 0, 0, 0.3983]], "relaxed_in": "r²SCAN+rVV10", "starting_structure": "a calculated one from the Alexandria database"}, "values": {"plasma_frequency_eV": 4.31, "rms_fermi_velocity_1e5_m_per_s": 9.3, "resistivity_times_mean_free_path_1e-16_ohm_m2": 26.2, "lowest_plasma_frequency_eV": 4.12, "highest_plasma_frequency_eV": 4.65, "resistivity_times_mean_free_path_along_best_axis_1e-16_ohm_m2": 20.0, "resistivity_times_mean_free_path_along_worst_axis_1e-16_ohm_m2": 31.0}, "ground_state": {"method": "r²SCAN+rVV10", "program": "dft", "energy_above_hull_meV_per_atom": 57, "magnetic_order": "none"}, "notes_on_the_results": {"notes": ["The plasma frequency is 4.12 eV in the ab plane and 4.65 along c, with a root mean square of 4.31. On their own k-mesh, these sums have 0.21 states per eV and atom at the Fermi level.", "The resistivity times λ is 31.0 × 10⁻¹⁶ Ω m² in the ab plane and 20.0 along c, with a harmonic mean of 26.2."]}, "run_times": {"this_property": ["r²SCAN+rVV10 single point with band energies, 5 runs (10 atoms, 200 k-points): from 8 s (bands at 40 k-points) to 28 s (bands at 320 k-points) on 16 vCPUs (AMD EPYC), summing to 86 s.", "BoltzTraP2, band interpolation and Boltzmann transport, 3 runs (10 atoms, 4 bands): from 9 s (218 irreducible k-points) to 12 s (40 irreducible k-points) on 4 vCPUs (AMD EPYC), summing to 32 s.", "Together these used 25 vCPU-minutes."]}}